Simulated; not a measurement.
{"formula": "Rb2ZrF6", "space_group": "P-3m1", "property": "the optical frequencies, with the atoms that move in each", "method": {"name": "lattice dynamics at Γ, starting from the crystal as relaxed in MS2", "program": "VASP 6.6.1", "run_in": "MS2", "as_run": ["VASP calculated the vibrations at Γ from displacements in MS2, for the relaxed crystal."], "in_general": "The harmonic frequencies at the zone centre of the primitive cell are calculated in the ground state's own method and magnetic order, for a metal or an insulator. They leave out the longitudinal shift, anharmonicity and the rest of the zone, so they can't show that a crystal is stable. Against 15 or more crystals' measurements, r²SCAN's and HSE06's highest frequency was typically 2 or 3% off, more if soft. Our DFT code gives the force constants, or VASP the forces on displaced atoms, from which our own scripts take them. The scripts impose the crystal's symmetry and the acoustic sum rule, and find the modes."}, "notes": ["VASP calculated the vibrations at Γ from displacements in MS2, for the relaxed crystal."], "values": {"lowest_optical_vibration_at_Γ_in_cm⁻¹": 24, "highest_vibration_at_Γ_without_the_longitudinal_shift_in_cm⁻¹": 572}, "structure": {"cell": {"a": 6.139, "c": 4.789}, "sites": [["Rb", "2d", "1/3", "2/3", 0.3052], ["Zr", "1a", 0, 0, 0], ["F", "6i", 0.1588, 0.8412, 0.7701]], "relaxed_in": "MS2", "starting_structure": "a measured one from the Crystallography Open Database"}, "notes_on_the_results": {"notes": ["Optical vibrations at Γ in cm⁻¹, each with the element that has the largest share of its kinetic energy: 24 (100% F), 67 (100% Rb), 71 (×2, 96% F), 76 (54% Rb), 78 (×2, 95% Rb), 79 (×2, 53% Rb), 135 (×2, 100% F), 140 (100% F), 159 (63% F), 210 (×2, 64% F), 225 (×2, 99% F), 243 (100% F), 458 (×2, 100% F), 482 (76% F), 492 (×2, 70% F), 572 (100% F). In a polar crystal these are the transverse frequencies.", "Each element's frequency in cm⁻¹, if one of its atoms moved in every primitive cell, all in step, with the other atoms held, as a root mean square over sites and directions: Rb 69, Zr 284 and F 295. The root mean square of all the frequencies at Γ, with the three acoustic ones as zero, is 261 cm⁻¹."]}, "run_times": {"this_calculation": ["VASP, MS2 forces in one displaced cell for Γ phonons, 7 runs (9 atoms, 80 k-points): 63 to 96 s each on 16 vCPUs, summing to 9.0 min."]}}